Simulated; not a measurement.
{"film": "borosilicate glass with four B to 15 Si", "guest": "K", "method": "Plane-wave PAW DFT in our DFT code, at Γ, in fixed periodic cells with one added atom of the guest. Many starts were proposed by a learned potential, and r²SCAN found every structure here, with a cutoff of 330 eV, coarse grids and a held total spin. Energies are single points at those structures, with a free spin and the program's search for lower electronic states, in r²SCAN, r²SCAN+rVV10 and PBEsol at 570 eV, and in HSE06 and DD-PBE0 at 510 eV. (The cutoffs are smooth, and the program's warnings quote their upper ends, 10% higher.) Another method may prefer another site, spin or path than r²SCAN's. DD-PBE0 is PBE0 with 1/ε∞ of exact exchange, here 0.47. A full shell with a wide gap was tested for a magnetic state only in r²SCAN. There is no spin–orbit coupling, and no thermal or zero-point term. A cell's highest filled and lowest empty Kohn–Sham levels are given where they lie at the guest, shifted for its images, which can put them outside the gap.", "cells": "The film is modelled by 5 periodic cells, with no surface, which were chosen from 12 for a low energy and a wide gap. Each was built from chosen groups, with no dangling bond, by Wooten, Winer and Weaire's bond switching on our own rough springs, at a chosen 2.12 g/cm³, so its chemistry is assumed, and a deposited film has more defects. The learned potential PET-MAD-S 1.6 then relaxed each, with or without a brief anneal, and kept whichever of 40 or more local disturbances lowered it, and r²SCAN+rVV10 relaxed it to zero stress. This record uses 2 of them.", "check_against_measurements": "We found no measured energy of solution or charge level to check these against. Ten ions' bonds in silica, two silicate glasses and As₂Se₃ were a mean of 3.7% from those in X-ray absorption, and mostly too long, which missed our mark of 3%. The measured ions have compensating charges nearby, which these lack, and six are in a glass of another composition.", "known_errors": "Cells scatter by a median 0.14 eV, and in 10 trials another seed's first search moved the stablest energy by a mean of 0.15 eV (each about 6% of a typical one), and at worst by 0.65 eV. In cells four times as large, 9 energies at charge +1 moved by a mean of 0.02 eV (about 1%), 16 at +2 by 0.10 eV (2%), and 10 at higher charges by 0.25 eV (5%), and at worst by 0.53 eV. About a tenth of charged sites have a potential that is centred away from the guest, and can be further off. VASP's r²SCAN, at the same structures, differed from 21 energies of solution by a mean of 0.04 eV (1.5%). A search twice as hard found a site over 0.1 eV lower for 16 of 81 charges, and ended that much higher for 3. Real films have rarer and deeper sites, and other defects, than a few small cells do, and their density may differ.", "film_alone": {"atoms_in_a_cell": {"Si": 30, "B": 8, "O": 72}, "density_g_per_cm3": 2.11, "r²SCAN_permittivity_at_Γ_as_a_median_of_three_cells": {"static": 3.62, "optical": 2.11}, "gap_at_Γ_eV": {"r²SCAN": 6.36, "r²SCAN+rVV10": 6.22, "PBEsol": 5.68, "HSE06": 7.48, "DD-PBE0": 10.54}}, "definitions": "An energy of solution is that of moving one atom from its own crystal (bcc K, relaxed in each semilocal method on a dense mesh), or from the vacuum, to the lowest site found in a cell. Any electrons go to or from the middle of that method's gap. A real contact sets another Fermi level, and each eV higher adds the charge × 1 eV, so a negative energy needn't mean that the metal dissolves. A charge is the whole cell's, and needn't be the guest's oxidation state. Its images are corrected by Kumagai and Oba's scheme. Charges from 0 to +1 were tried. A learned potential relaxed over 100 starts in a cell, in its voids and its bonds, and at each charge r²SCAN relaxed the lowest few and some others. The guest replaces no atom, so a slow reaction with the film could end lower. A charge has values only if r²SCAN leaves no loose electron, hole or spin in the film in at least half of the cells, though the film's own bonds may take up or give a pair of electrons. A level under 0 or over the gap lies in a band. Two of the film's atoms count as bonded up to 0.33 Å over their covalent radii's sum, unless both are Si, Ge, B or P and they share two or more N, O or C neighbours. A bond is listed as broken or made only if their distance also changes by over 0.5 Å, and a metal's contacts with metals, Si or Ge aren't listed.", "stablest_charge_at_mid-gap": {"r²SCAN": "+1", "r²SCAN+rVV10": "+1", "PBEsol": "+1", "HSE06": "+1", "DD-PBE0": "+1"}, "its_mean_energy_of_solution_eV": {"from_its_crystal": {"r²SCAN": -2.4, "r²SCAN+rVV10": -2.6, "PBEsol": -2.17}, "from_the_free_atom": {"r²SCAN": -3.25, "r²SCAN+rVV10": -3.52, "PBEsol": -3.1, "HSE06": -3.33, "DD-PBE0": -3.79}}, "references'_moments_μB": {"the_free_atom": 1.0}, "methods_agree_on": {"the_sign_from_its_crystal": true, "the_sign_from_the_free_atom": true}, "by_charge": {"+1": {"mean_from_its_crystal_eV": {"r²SCAN": -2.4, "r²SCAN+rVV10": -2.6, "PBEsol": -2.17}, "mean_from_the_free_atom_eV": {"r²SCAN": -3.25, "r²SCAN+rVV10": -3.52, "PBEsol": -3.1, "HSE06": -3.33, "DD-PBE0": -3.79}, "r²SCAN_lowest_sites": {"cell 1": {"from_its_crystal_eV": -2.3, "charge_correction_in_that_eV": 0.49, "film's_bonds_changed": "none", "neighbours_Å": "O 2.75, O 2.91, O 2.96, O 2.99, O 3.06, O 3.20, O 3.28", "guest's_Bader_charge_e": 0.92, "cell's_moment_μB": 0, "atoms_within_3.6_Å_of_the_guest_xyz": "O 0.71 -2.63 0.43; O -0.88 2.60 0.96; O -2.69 1.18 -0.33; O 2.29 0.92 1.69; O -0.39 1.69 -2.52; O 2.10 1.40 -1.97; O -3.02 -1.28 -0.13; O 2.73 -1.59 1.08; Si -2.15 2.68 -0.05; B 2.07 -2.70 0.64; Si 1.02 1.14 -3.13; O 0.95 -0.45 -3.38"}, "cell 2": {"from_its_crystal_eV": -2.5, "charge_correction_in_that_eV": 0.48, "film's_bonds_changed": "none", "neighbours_Å": "O 2.75, O 2.82, O 2.88, O 2.88, O 2.89, O 2.95, O 2.97, O 3.23", "guest's_Bader_charge_e": 0.91, "cell's_moment_μB": 0, "atoms_within_3.6_Å_of_the_guest_xyz": "O -2.67 0.38 -0.54; O -0.01 -2.65 0.95; O 1.39 2.12 -1.36; O 0.27 -0.86 2.74; O -2.28 0.37 1.74; O 0.82 -1.33 -2.50; O 1.95 1.90 1.19; O -0.70 -2.77 -1.51; B -3.14 0.62 0.72; Si 0.62 -2.43 2.41; Si 2.02 2.91 -0.08; B 0.19 -2.55 -2.52"}}}}, "charges_with_no_value": {"0": "In r²SCAN an electron lies in the film, away from the guest, in most or all of the cells."}, "run_times": ["the guest's starting places, by geometry alone, 2 runs: 8 s each on 4 vCPUs (AMD EPYC).", "relaxations with a learned potential, and not DFT, 8 runs (111 atoms): 7 to 48 s each on one shared H100.", "relaxations at each charge, in r²SCAN at the searches' cutoff, in our DFT code, 2 runs (111 atoms): 527 to 905 s each on 8 vCPUs (AMD EPYC).", "single points in r²SCAN, then r²SCAN+rVV10, then PBEsol, with the search for lower states, in our DFT code, 4 runs (110 to 111 atoms): 54 to 66 s each on 8 vCPUs (AMD EPYC).", "single points in HSE06, then DD-PBE0, with the search for lower states, in our DFT code, 2 runs (110 atoms): 16 to 19 s each on one H200.", "single points in HSE06, then DD-PBE0, with the search for lower states, in our DFT code, 2 runs (111 atoms): 153 to 316 s each on 16 vCPUs (AMD EPYC, Intel Xeon).", "relaxations of the film with the guest taken out, in r²SCAN at the searches' cutoff, in our DFT code, 2 runs (110 atoms): 200 to 287 s each on 4 vCPUs (Intel Xeon).", "single points in r²SCAN, with the search for lower states, in our DFT code (110 atoms): 98 s on 8 vCPUs (Intel Xeon).", "the free atom in r²SCAN, in our DFT code (1 atoms): 40 s on 8 vCPUs (AMD EPYC).", "the free atom in r²SCAN+rVV10, in our DFT code (1 atoms): 37 s on 8 vCPUs (AMD EPYC).", "the free atom in PBEsol, in our DFT code (1 atoms): 19 s on 8 vCPUs (AMD EPYC).", "the free atom in HSE06, in our DFT code (1 atoms): 25 s on 8 vCPUs (AMD EPYC).", "the free atom in DD-PBE0, in our DFT code (1 atoms): 44 s on 8 vCPUs (AMD EPYC).", "the guest's own crystal, relaxed in r²SCAN, in our DFT code (1 atoms): 12 s on 8 vCPUs (AMD EPYC).", "the guest's own crystal, relaxed in r²SCAN+rVV10, in our DFT code (1 atoms): 15 s on 8 vCPUs (AMD EPYC).", "the guest's own crystal, relaxed in PBEsol, in our DFT code (1 atoms): 11 s on 8 vCPUs (AMD EPYC)."]}